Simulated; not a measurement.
{"formula": "Ni3Cu", "space_group": "C2/m", "property": "orbital make-up of the electronic states", "method": {"name": "r²SCAN, with Löwdin's projections of the states", "program": "our DFT code", "known_error": "In our tests on 61 crystals, our DFT code and VASP agreed within 0.05 eV on a centre and 1 point on a share nine times in ten, but another choice of orbitals often changes a share by 10 to 60% of itself, and typically moves a centre by 0.1 eV, or by 0.3 for an early metal's d and 0.7 for a metal's p."}, "notes": ["Our DFT code projects the states on free atoms' orbitals, made orthogonal by Löwdin's method, and our own script averages over energy, so counts and shares are approximate.", "A shell's centre is the mean energy of the middle 80% of its filled states, over all its element's atoms, and its marks are the means around their 10% and 90% points. Its count includes its share of the bonds, so a formally empty shell has one too.", "Energies are from the Fermi level, and states are counted down to −12 eV. A shell may have gaps between its marks, so its centre is a mean and needn't be a level. Weight in a distant band can pull a mark far out, and the centre too.", "Densities of states are of both spins, and are converged to about 5%, except beside narrow peaks and in dips. Those at the Fermi level are averaged over about 0.1 eV, so beside a steep edge they take in its tail.", "The rest of the states lies in shells that aren't named, such as most elements' outer s, or in no orbital, as between the atoms. Most metals' empty p shells aren't projected on, so their neighbours' counts and shares take in part of that weight.", "The remaining notes are on the crystal's structure and ground state.", "r²SCAN can give a metal moments that are too large, or that the real one lacks, and can choose the wrong order."], "caution": "The crystal's structure or ground state is in some doubt; see the notes after the results.", "structure": {"cell": {"a": 8.217, "b": 2.471, "c": 4.291, "beta": 100.14}, "sites": [["Ni", "2a", 0, 0, 0], ["Ni", "4i", 0.2522, 0, 0.7542], ["Cu", "2d", 0, 0.5, 0.5]], "relaxed_in": "r²SCAN", "starting_structure": "a calculated one from the Alexandria database"}, "values": {"filled_shells": {"Ni 3d": {"electrons_per_atom": 8.8, "centre_eV": -2.15, "lower_mark_eV": -4.2, "upper_mark_eV": -0.7}, "Cu 3d": {"electrons_per_atom": 9.7, "centre_eV": -3.1, "lower_mark_eV": -4.6, "upper_mark_eV": -1.3}}, "states_at_the_fermi_level_per_eV_per_atom": 0.89, "mean_states_per_eV_per_atom_in_ranges_from_the_fermi_level": {"−1.5 to 0 eV": 1.85, "−0.3 to 0 eV": 0.85, "0 to 0.3 eV": 1.06, "0 to 1.5 eV": 0.55}, "shares_at_the_fermi_level_percent": {"Ni 3d": 84, "Cu 3d": 6, "the rest": 11}, "states_at_the_fermi_level_per_eV_per_atom_of_its_element": {"Ni 3d": 0.99, "Cu 3d": 0.2}}, "ground_state": {"method": "r²SCAN", "program": "our DFT code", "energy_above_hull_meV_per_atom": 38, "magnetic_order": "ferromagnetic"}, "notes_on_the_results": {"notes": ["Within 1.5 eV of the Fermi level the density of states, per eV and atom and averaged over about 0.1 eV, is highest (3.28) at −1.05 eV. Within 1.5 eV of the Fermi level it is lowest (0.28) at the upper end of that range.", "The remaining notes are on the crystal's structure and ground state.", "Another structure of this formula, one from Alexandria in space group R-3m, lies 12 meV per atom below the crystal."]}, "run_times": {"this_property": ["Our DFT code, r²SCAN single point with density of states (4 atoms, 2,025 k-points, 12,544-point k-mesh for the density of states, spin-polarised): 76 s on 16 vCPUs (AMD EPYC)."]}}